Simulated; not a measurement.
{"formula": "BaIn2O4", "space_group": "P2_1/c", "property": "spin–orbit splittings at the band edges", "method": {"name": "r²SCAN with spin–orbit coupling", "program": "dft", "known_error": "In our tests on 11 semiconductors with no atom heavier than tellurium, r²SCAN's split-off energies were typically 5% under the measured ones (in Carrier and Wei, arXiv:cond-mat/0403409), while its gaps are usually too narrow, and its spin splittings have had only one test against measurement (Sakano et al., arXiv:1205.3005)."}, "notes": ["The bands, and so the gap, were made self-consistent with spin–orbit coupling, with no atom moved.", "The crystal has an inversion, which with time reversal keeps every level twofold, so no band's spins are split.", "The remaining notes are on the crystal's structure and ground state.", "The gap of an oxide of Zn, Cd, In or tetravalent Sn in r²SCAN is often half the real one."], "caution": "The crystal's structure or ground state is in some doubt; see the notes after the results.", "values": {"r²SCAN_gap_without_the_coupling_eV": 1.86, "r²SCAN_gap_with_the_coupling_eV": 1.86, "valence_top_at": "Γ", "conduction_bottom_at": "Γ", "valence_spin_splitting_meV": 0, "valence_spin_splitting_coefficient_α_eV_Å": 0, "conduction_spin_splitting_meV": 0, "conduction_spin_splitting_coefficient_α_eV_Å": 0}, "measured": ["Measured: band gap 2.8 eV (monoclinic, powder, diffuse reflectance)."], "structure": {"cell": {"a": 10.424, "b": 5.847, "c": 14.478, "beta": 110.06}, "sites": [["Ba", "4e", 0.0799, 0.2438, 0.4384], ["Ba", "4e", 0.2461, 0.7436, 0.3092], ["In", "4e", 0.0821, 0.2433, 0.1864], ["In", "4e", 0.2729, 0.7496, 0.5701], ["In", "4e", 0.3784, 0.2457, 0.6929], ["In", "4e", 0.4445, 0.2462, 0.4462], ["O", "4e", 0.0089, 0.0175, 0.2677], ["O", "4e", 0.0914, 0.6948, 0.4463], ["O", "4e", 0.1881, 0.0419, 0.6149], ["O", "4e", 0.2155, 0.5069, 0.6543], ["O", "4e", 0.2833, 0.2025, 0.8168], ["O", "4e", 0.367, 0.5755, 0.9803], ["O", "4e", 0.419, 0.0523, 0.065], ["O", "4e", 0.4614, 0.5958, 0.1917]], "relaxed_in": "r²SCAN", "starting_structure": "a calculated one from the Materials Project"}, "ground_state": {"method": "r²SCAN", "program": "dft", "energy_above_hull_meV_per_atom": 20, "magnetic_order": "none"}, "notes_on_the_results": {"notes": ["Without the coupling, neither edge is a threefold level that lies clear of the other bands, so no split-off energy is given.", "The remaining notes are on the crystal's structure and ground state.", "The crystal lies 20 meV per atom above another structure of this formula, one from OQMD in space group P2_1/m."]}, "run_times": {"this_property": ["r²SCAN+SOC single point with band energies (56 atoms, 12 k-points, with a search for the band edges over many further k-points): 66 s on 16 vCPUs (AMD EPYC)."]}}